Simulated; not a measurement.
{"formula": "C12H18MnO14S2", "space_group": "P-1", "property": "effective masses", "method": {"name": "r²SCAN+U+rVV10 without spin–orbit coupling or phonons, as the bare bands' conductivity masses, averaged over each edge's carriers at 300 K", "program": "The DFT code and BoltzTraP2 26.3.1"}, "notes": ["A carrier's mass is the harmonic mean over directions.", "The distance to the next band is the least at one k-point, among the states within 0.1 eV of the edge.", "A density-of-states mass is that of one band with both spins which would hold as many carriers.", "The moments are held in their order, which a real crystal may have lost at 300 K. Another order, even of nearly the same energy, can halve or double a heavy mass.", "Values are capped at 50 mₑ. A heavier mass is only rough, and the interpolation's noise can make it far too light.", "These masses can depend strongly on the U, and with the same U two codes differed by a quarter in one of our tests. Real carriers in such a crystal may hop as small polarons, which are left out.", "Coordinates of k are in the reciprocal axes of the conventional cell.", "The remaining notes are on the crystal's structure and ground state.", "In our tests on oxides of divalent Mn or Ni, the gap in r²SCAN with a U was mostly too narrow, by up to 1.8 eV.", "r²SCAN+U+rVV10 can choose the wrong magnetic order, or give one to a crystal that really has none."], "caution": "Some of these results are doubtful; see the notes after them.", "structure": {"cell": {"a": 6.432, "b": 8.048, "c": 9.721, "alpha": 65.9, "beta": 86.64, "gamma": 79.98}, "sites": [["Mn", "1a", 0, 0, 0], ["H", "2i", -0.0042, 0.4672, 0.7415], ["H", "2i", 0.0759, 0.0703, 0.2548], ["H", "2i", 0.1243, 0.0321, 0.7074], ["H", "2i", 0.2422, 0.55, 0.9009], ["H", "2i", 0.3315, 0.1746, 0.0144], ["H", "2i", 0.3053, 0.74, 0.1816], ["H", "2i", 0.2906, 0.1583, 0.4319], ["H", "2i", 0.3227, 0.7155, 0.031], ["H", "2i", 0.3595, 0.1476, 0.8612], ["C", "2i", 0.1257, 0.5429, 0.6997], ["C", "2i", 0.2558, 0.5872, 0.7811], ["C", "2i", 0.3997, 0.7119, 0.5418], ["C", "2i", 0.4133, 0.6847, 0.6925], ["C", "2i", 0.4383, 0.2509, 0.2371], ["C", "2i", 0.4715, 0.2027, 0.5912], ["O", "2i", 0.0248, 0.9754, 0.786], ["O", "2i", 0.2216, 0.7262, 0.1072], ["O", "2i", 0.269, 0.1283, 0.9502], ["O", "2i", 0.2837, 0.1731, 0.3159], ["O", "2i", 0.3116, 0.1374, 0.5741], ["O", "2i", 0.4614, 0.2712, 0.1044], ["O", "2i", 0.4774, 0.8012, 0.2855], ["S", "2i", 0.1917, 0.6207, 0.5147]], "relaxed_in": "r²SCAN+U+rVV10 (U = 1.7 eV on Mn)", "starting_structure": "a measured one from the Crystallography Open Database"}, "values": {"electron_mass_mₑ": 3.4, "electron_masses_by_direction_mₑ": {"at 16° from b": 1.9, "at 16° from the normal to the bc plane": 3.1, "at 2° from the normal to the ab plane": 36}, "electron_density_of_states_mass_mₑ": 3.9, "effective_density_of_conduction_states_at_300_K_per_cm3": 2e+20, "conduction_bottom_at": "zone-boundary point k = (0.5, 0.5, 0.5)", "distance_to_the_next_conduction_band_of_its_spin_eV": 0.29, "distance_to_the_conduction_bottom_of_the_other_spin_eV": 0.0, "hole_mass_mₑ": "over 50", "hole_masses_by_direction_mₑ": {"along a": "over 50", "at 19° from b": "over 50", "at 17° from the normal to the ab plane": "over 50"}, "hole_density_of_states_mass_mₑ": 13, "effective_density_of_valence_states_at_300_K_per_cm3": 1.2e+21, "valence_top_at": "zone-boundary point k = (0, 0, 0.5)", "distance_to_the_next_valence_band_of_its_spin_eV": 0.29, "distance_to_the_valence_top_of_the_other_spin_eV": 1.02}, "ground_state": {"method": "r²SCAN+U+rVV10", "program": "dft", "energy_above_hull_meV_per_atom": 106, "magnetic_order": "ferromagnetic", "kind_of_order_is_decided_in_this_method": false}, "notes_on_the_results": {"notes": ["Holes, whose edge lies at the zone-boundary point k = (0, 0, 0.5): 54 mₑ along a, 320 at 19° from b and 810 at 17° from the normal to the ab plane, with a harmonic mean of 130. Their density-of-states mass, that of one band with both spins which would hold as many carriers as all their valleys do, is 13.5 mₑ. At the edge's own wavevector, the next band of its spin lies 0.33 eV lower. Among the states within 0.1 eV of the edge, that vertical distance falls to about 0.29 eV. The other spin's edge lies about 1.02 eV lower.", "The remaining notes are on the crystal's structure and ground state.", "Its volume ends 8% smaller than in the measured structure from which it began. The calculation leaves out thermal and zero-point expansion.", "The magnetic order is undecided, since the lowest states are too close to rank with confidence."], "on_the_method": {"known_error": "We have no test on magnets or on crystals of molecules or on bands as narrow as its electrons' and holes', whose masses depend strongly on the functional and the U, and whose real carriers often hop as small polarons."}}, "run_times": {"this_property": ["r²SCAN+U+rVV10 single point with band energies, 5 runs (47 atoms, 96 k-points, spin-polarised): from 39 s (bands at 1 k-point) to 97 s (bands at 296 k-points) on 16 vCPUs (AMD EPYC), summing to 6.5 min.", "BoltzTraP2, band interpolation and Boltzmann transport (47 atoms, 6 bands, 327 irreducible k-points): 6 s on 4 vCPUs (Intel Xeon).", "Together these used 1.7 vCPU-hours."]}}